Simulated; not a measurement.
{"layers_of": "Cl", "formula": "Cl", "series": "Only the coverage changes.", "face": "β-Mo₂N(001)", "about": "Part of a network of reactions for the thermal atomic layer deposition of Mo2N on itself. The slab was cut from the crystal at rev-vdW-DF2's lattice (a = 4.244, c = 7.987 Å), and is 10.3 Å thick, with its lowest 67% of atoms held and Mo and N outermost. In rev-vdW-DF2 it had the lowest surface energy of 12 endings with the film's own formula, of 8 low-index faces that aren't polar, each in its smallest cell. In rev-vdW-DF2's tests of this slab with Cl, CO and an adatom, a finer k-mesh than the energies' moved an energy of adsorption by up to 0.03 eV (1.3%), a wider cell (where the site was the same) by 0.01 eV (0.4%), and more held layers by 0.01 eV (0.6%), where the percentages are of those energies' mean size. In rev-vdW-DF2 3.5% of the bulk crystal's phonon modes are imaginary, down to 125i cm⁻¹, so it may distort, though this slab didn't. By that functional's static energies this ending would take up more N wherever the film is stable, so a lone fragment here binds to a face that would probably be partly covered. Vibrations are taken on a rigid slab, so by the reduced mass the stretch of a bond to one of its N, other than H's, can be a quarter or more too low. The film is taken to be this form of the crystal, though it may grow in another, or be amorphous.", "method": "Plane-wave PAW DFT in our DFT code. rev-vdW-DF2 made the structures and vibrations, from starts that learned potentials proposed, and r²SCAN+rVV10, optB88-vdW and RPBE are single points on those structures. optB88-vdW is close kin to rev-vdW-DF2, so their agreement shows little. RPBE has no dispersion, so it binds large fragments too weakly, to the slab and to each other. A star marks what is adsorbed. Energies are electronic, with no zero-point energy unless they say so. PET-MAD ran with D3 dispersion. The slab is Mo72N36, with its lowest 72 atoms held, in a cell of 1.08 nm² by 25 Å, with a dipole correction. Its k-mesh is 2×2 shifted for structures and 3×3 shifted for energies, which are extrapolated from a Gaussian smearing of 0.2 eV. Each energy had a search for lower electronic states. rev-vdW-DF2's also tested for a magnet, and the other methods have spin only where it found one. Each layer is the lowest that was found with every copy whole and touching the slab, and with no atom of the slab over about 1.8 Å from its site. It has to repeat with the cell, so an order that doesn't fit is missed. Copies may not come within bonding distance, of about 1.25 single bonds, except by metal, Si or B atoms, or as bare P. Nothing here tests a layer against breaking up, or against a compound of the film.", "known_errors": ["Against 9 binding energies of H, O and small molecules on Ru, Rh and Ir, derived from measurements, the mean absolute error was 0.33 eV (29% of the mean size) in rev-vdW-DF2, 0.49 (43%) in r²SCAN+rVV10, 0.33 (29%) in optB88-vdW and 0.29 (25%) in RPBE. In rev-vdW-DF2, all of them were too strong. RPBE's error is mostly that of NH₃ and two alkanes, which it binds too weakly or not at all. In rev-vdW-DF2, 7 differences between them of over 0.2 eV (0.61 on average) were 25% off, and 100% had the right sign. So rev-vdW-DF2 missed our pass mark (0.2 eV and 25%, with differences under 50% off and 85% right in sign). Trends between faces are barely tested. No measured case had a halogen, a precursor or a large ligand, or was on Mo or a compound.", "Against the 7 densest layers seen in vacuum on Ru and Rh, the mean absolute error was 0.10 of a layer (17% of the mean size) in rev-vdW-DF2, 0.14 (23%) in r²SCAN+rVV10, 0.10 (17%) in optB88-vdW and 0.08 (14%) in RPBE. Ours end where one more molecule binds by under 30 kT, partly at assumed temperatures, and Cl's and Br's were 56% and 31% too dense in rev-vdW-DF2, though slow sticking may limit the measured ones. Against 2 measured falls of binding with coverage on Ru, the mean absolute error was 0.18 eV (41% of the mean size) in rev-vdW-DF2, 0.15 (34%) in r²SCAN+rVV10, 0.18 (40%) in optB88-vdW and 0.07 (16%) in RPBE. So rev-vdW-DF2 met our pass mark (20% in the layers, and 0.2 eV and 50% in the falls). No measured case was of a large ligand, or on Mo or a compound.", "For 42 random fragments and faces, a search twice as long from another seed differed by 0.010 eV a copy on average over 216 counts (4% of their mean change with coverage), and 0.24 at worst, where no atom of the slab had moved by over 0.8 Å. Where one had, it was 0.037 eV a copy on average over 69 counts (11% of their mean change with coverage), and 0.23 at worst.", "In 54 random cases with no spin in the narrower cells, VASP's r²SCAN+rVV10 gave the changes in a copy's mean energy with coverage within 0.011 eV of this program's on average (2.4% of their mean size), and 0.05 eV at worst."], "search": "At each count the learned potential PET-MAD began 64 to 96 relaxations, of ordered and random arrangements and of changes to the lowest. Another learned potential also ranked the lowest, with short anneals. DFT relaxed up to 4 of each count, and a lower one may exist.", "reaction": "½ Cl2(g) → Cl*", "how_to_read": "A further copy's energy is the mean for those added since the row before. Structures have z from the clean slab's highest atom. Only the last listed copy vibrates, with everything else still, and it needn't be a typical one.", "clean_face_in_rev-vdW-DF2": {"sides_Å": [[12.0, 0.0], [-3.0, 9.0]], "repeats_of_its_smallest_cell": 6, "work_function_eV": 4.15, "highest_atoms_Å": "Mo 4.51 4.50 -2.17; Mo 7.51 1.50 -2.17; Mo -1.49 4.50 -2.17; Mo 1.51 1.50 -2.17; Mo 1.51 7.50 -2.16; Mo 7.51 7.50 -2.17; N 6.01 6.00 -2.27; N 9.01 3.00 -2.27; N 0.01 6.00 -2.27; N 3.01 3.00 -2.27; N 6.01 0.00 -2.26; N 0.01 0.00 -2.27; Mo 7.51 4.50 -2.06; Mo 10.51 1.50 -2.06; Mo 1.51 4.50 -2.06; Mo 4.51 1.50 -2.06; Mo 4.51 7.50 -2.06; Mo -1.49 7.50 -2.06; Mo 6.01 3.00 -0.35; Mo 9.01 0.00 -0.34; Mo 0.01 3.00 -0.35; Mo 3.01 0.00 -0.35; Mo 3.01 6.00 -0.34; Mo 9.01 6.00 -0.34; N 4.51 4.50 0.00; N 7.51 1.50 0.00; N -1.49 4.50 0.00; N 1.51 1.50 0.00; N 1.51 7.50 0.00; N 7.51 7.50 0.00; Mo 6.01 6.00 -0.27; Mo 9.01 3.00 -0.27; Mo 0.01 6.00 -0.27; Mo 3.01 3.00 -0.27; Mo 6.01 0.00 -0.27; Mo 0.01 0.00 -0.27"}, "layers": [{"copies": 1, "per_nm²": 0.9, "each_further_copy_eV": {"rev-vdW-DF2": -2.82, "r²SCAN+rVV10": -3.09, "optB88-vdW": -2.85, "RPBE": -2.37, "range": "0.72 eV, 26% of their mean size (0.27 eV without RPBE)", "signs": "agree"}, "in_rev-vdW-DF2": {"copies_by_their_bonds": {"Cl to 2 Mo": 1}, "bonds_to_the_slab_Å": {"Cl–Mo": "2.56 to 2.59"}, "mean_bader_charge_e": -0.61, "work_function_eV": 4.36, "largest_move_of_a_slab_atom_Å": 0.12, "the_last_copy's_wavenumbers_cm-1": "82 109 226", "structure_Å": "Cl 8.21 4.53 1.73"}}, {"copies": 4, "per_nm²": 3.7, "each_further_copy_eV": {"rev-vdW-DF2": -2.81, "r²SCAN+rVV10": -3.07, "optB88-vdW": -2.85, "RPBE": -2.33, "range": "0.74 eV, 27% of their mean size (0.26 eV without RPBE)", "signs": "agree"}, "mean_of_all_copies_eV": {"rev-vdW-DF2": -2.81, "r²SCAN+rVV10": -3.08, "optB88-vdW": -2.85, "RPBE": -2.34}, "in_rev-vdW-DF2": {"copies_by_their_bonds": {"Cl to 2 Mo": 4}, "bonds_to_the_slab_Å": {"Cl–Mo": "2.53 to 2.57"}, "to_the_nearest_other_copy_Å": "4.25", "mean_bader_charge_e": -0.58, "work_function_eV": 4.84, "largest_move_of_a_slab_atom_Å": 0.19, "the_last_copy's_wavenumbers_cm-1": "93 120 241", "structure_Å": "Cl -0.80 7.58 1.72; Cl 2.23 4.55 1.70; Cl 8.23 4.55 1.70; Cl 5.21 7.58 1.72"}}, {"copies": 6, "per_nm²": 5.6, "each_further_copy_eV": {"rev-vdW-DF2": -2.76, "r²SCAN+rVV10": -2.99, "optB88-vdW": -2.8, "RPBE": -2.24, "range": "0.75 eV, 28% of their mean size (0.23 eV without RPBE)", "signs": "agree"}, "mean_of_all_copies_eV": {"rev-vdW-DF2": -2.79, "r²SCAN+rVV10": -3.05, "optB88-vdW": -2.83, "RPBE": -2.31}, "in_rev-vdW-DF2": {"copies_by_their_bonds": {"Cl to 2 Mo": 6}, "bonds_to_the_slab_Å": {"Cl–Mo": "2.52 to 2.56"}, "to_the_nearest_other_copy_Å": "4.24", "mean_bader_charge_e": -0.57, "work_function_eV": 5.05, "largest_move_of_a_slab_atom_Å": 0.15, "the_last_copy's_wavenumbers_cm-1": "94 124 243", "structure_Å": "Cl 4.58 8.19 1.70; Cl 1.58 5.19 1.70; Cl 10.58 2.19 1.70; Cl 6.83 4.44 1.70; Cl 3.83 1.44 1.70; Cl -2.17 7.44 1.70"}}, {"copies": 7, "per_nm²": 6.5, "each_further_copy_eV": {"rev-vdW-DF2": -1.96, "r²SCAN+rVV10": -2.2, "optB88-vdW": -2.0, "RPBE": -1.38, "range": "0.82 eV, 44% of their mean size (0.24 eV without RPBE)", "signs": "agree"}, "mean_of_all_copies_eV": {"rev-vdW-DF2": -2.67, "r²SCAN+rVV10": -2.93, "optB88-vdW": -2.71, "RPBE": -2.17}, "in_rev-vdW-DF2": {"copies_by_their_bonds": {"Cl to 2 Mo": 6, "Cl to 1 Mo": 1}, "bonds_to_the_slab_Å": {"Cl–Mo": "2.32 to 2.61"}, "to_the_nearest_other_copy_Å": "3.16 to 3.83", "mean_bader_charge_e": -0.54, "work_function_eV": 5.4, "largest_move_of_a_slab_atom_Å": 0.27, "the_last_copy_is_bonded": "Cl to 2 Mo", "the_last_copy's_wavenumbers_cm-1": "99 128 251", "structure_Å": "Cl 10.43 2.70 1.81; Cl 5.16 1.63 1.68; Cl 8.83 8.89 2.13; Cl 4.73 8.06 1.63; Cl -0.37 7.42 1.80; Cl 2.14 4.62 1.67; Cl 7.57 5.30 1.67"}}, {"copies": 8, "per_nm²": 7.4, "each_further_copy_eV": {"rev-vdW-DF2": -1.71, "r²SCAN+rVV10": -1.9, "optB88-vdW": -1.73, "RPBE": -1.03, "range": "0.87 eV, 55% of their mean size (0.19 eV without RPBE)", "signs": "agree"}, "mean_of_all_copies_eV": {"rev-vdW-DF2": -2.55, "r²SCAN+rVV10": -2.8, "optB88-vdW": -2.59, "RPBE": -2.03}, "in_rev-vdW-DF2": {"copies_by_their_bonds": {"Cl to 2 Mo": 4, "Cl to 3 Mo": 2, "Cl to 1 Mo": 2}, "bonds_to_the_slab_Å": {"Cl–Mo": "2.32 to 2.76"}, "to_the_nearest_other_copy_Å": "3.10 to 3.42", "mean_bader_charge_e": -0.51, "work_function_eV": 5.62, "largest_move_of_a_slab_atom_Å": 0.3, "the_last_copy_is_bonded": "Cl to 1 Mo", "the_last_copy's_wavenumbers_cm-1": "123 151 299", "structure_Å": "Cl -1.54 8.68 1.77; Cl 2.59 4.44 1.75; Cl 8.58 4.43 1.74; Cl 4.44 8.68 1.77; Cl 4.82 1.87 1.52; Cl 10.84 1.86 1.52; Cl -0.10 5.94 2.16; Cl 5.91 5.96 2.16"}}, {"copies": 10, "per_nm²": 9.3, "each_further_copy_eV": {"rev-vdW-DF2": -1.58, "r²SCAN+rVV10": -1.72, "optB88-vdW": -1.64, "RPBE": -0.94, "range": "0.78 eV, 53% of their mean size (0.14 eV without RPBE)", "signs": "agree"}, "mean_of_all_copies_eV": {"rev-vdW-DF2": -2.36, "r²SCAN+rVV10": -2.58, "optB88-vdW": -2.4, "RPBE": -1.81}, "in_rev-vdW-DF2": {"copies_by_their_bonds": {"Cl to 1 Mo": 6, "Cl to 2 Mo": 4}, "bonds_to_the_slab_Å": {"Cl–Mo": "2.29 to 2.54"}, "to_the_nearest_other_copy_Å": "3.12 to 3.32", "mean_bader_charge_e": -0.45, "work_function_eV": 6.09, "largest_move_of_a_slab_atom_Å": 0.31, "the_last_copy_is_bonded": "Cl to 1 Mo", "the_last_copy's_wavenumbers_cm-1": "116 125 317", "structure_Å": "Cl 5.97 3.00 1.97; Cl 9.37 1.30 1.73; Cl 2.63 4.65 1.69; Cl -0.31 6.34 2.06; Cl -2.72 8.62 2.07; Cl 8.63 4.65 1.69; Cl -0.03 3.00 1.97; Cl 3.36 1.30 1.73; Cl 3.28 8.62 2.07; Cl 5.69 6.34 2.06"}}, {"copies": 11, "per_nm²": 10.2, "each_further_copy_eV": {"rev-vdW-DF2": -0.6, "r²SCAN+rVV10": -0.63, "optB88-vdW": -0.57, "RPBE": 0.27, "range": "0.90 eV, 174% of their mean size (0.06 eV without RPBE)", "signs": "differ, but only by RPBE's"}, "mean_of_all_copies_eV": {"rev-vdW-DF2": -2.2, "r²SCAN+rVV10": -2.4, "optB88-vdW": -2.23, "RPBE": -1.62}, "in_rev-vdW-DF2": {"copies_by_their_bonds": {"Cl to 1 Mo": 7, "Cl to 2 Mo": 4}, "bonds_to_the_slab_Å": {"Cl–Mo": "2.26 to 2.55"}, "to_the_nearest_other_copy_Å": "2.96 to 3.25", "mean_bader_charge_e": -0.43, "work_function_eV": 6.05, "largest_move_of_a_slab_atom_Å": 0.37, "the_last_copy_is_bonded": "Cl to 2 Mo", "the_last_copy's_wavenumbers_cm-1": "156 173 287", "structure_Å": "Cl 5.93 6.04 2.07; Cl -0.66 7.47 1.60; Cl 9.37 2.61 2.02; Cl 8.89 5.81 1.99; Cl 3.01 2.93 2.11; Cl 4.64 0.39 1.69; Cl 4.70 8.77 1.71; Cl -0.34 0.31 2.08; Cl 6.21 3.04 1.97; Cl 2.86 6.11 1.95; Cl 0.28 4.32 1.74"}}, {"copies": 12, "per_nm²": 11.1, "each_further_copy_eV": {"rev-vdW-DF2": -0.9, "r²SCAN+rVV10": -0.92, "optB88-vdW": -0.88, "RPBE": 0.01, "range": "0.93 eV, 137% of their mean size (0.04 eV without RPBE)", "signs": "too near zero to tell"}, "mean_of_all_copies_eV": {"rev-vdW-DF2": -2.09, "r²SCAN+rVV10": -2.28, "optB88-vdW": -2.12, "RPBE": -1.49}, "in_rev-vdW-DF2": {"copies_by_their_bonds": {"Cl to 1 Mo": 8, "Cl to 2 Mo": 4}, "bonds_to_the_slab_Å": {"Cl–Mo": "2.26 to 2.48"}, "to_the_nearest_other_copy_Å": "2.95 to 3.06", "mean_bader_charge_e": -0.4, "work_function_eV": 5.92, "largest_move_of_a_slab_atom_Å": 0.31, "the_last_copy_is_bonded": "Cl to 1 Mo", "the_last_copy's_wavenumbers_cm-1": "161 185 316", "structure_Å": "Cl 7.52 3.29 1.70; Cl 10.52 2.71 1.70; Cl 2.99 0.04 1.97; Cl 1.52 3.29 1.70; Cl 5.99 9.04 1.97; Cl 4.52 2.71 1.70; Cl 3.04 5.97 1.97; Cl 6.04 0.03 2.06; Cl 9.04 5.97 1.97; Cl -0.01 5.97 2.06; Cl 5.99 5.97 2.06; Cl 0.04 0.03 2.06"}}, {"copies": 13, "per_nm²": 12.0, "each_further_copy_eV": {"rev-vdW-DF2": 1.26, "r²SCAN+rVV10": 1.3, "optB88-vdW": 1.37, "RPBE": 2.18, "range": "0.92 eV, 60% of their mean size (0.11 eV without RPBE)", "signs": "agree"}, "mean_of_all_copies_eV": {"rev-vdW-DF2": -1.83, "r²SCAN+rVV10": -2.01, "optB88-vdW": -1.85, "RPBE": -1.2}, "in_rev-vdW-DF2": {"copies_by_their_bonds": {"Cl to 1 Mo": 8, "Cl to 2 Mo": 4, "Cl to 4 Mo": 1}, "bonds_to_the_slab_Å": {"Cl–Mo": "2.26 to 2.53"}, "to_the_nearest_other_copy_Å": "2.68 to 2.94", "mean_bader_charge_e": -0.4, "work_function_eV": 5.96, "largest_move_of_a_slab_atom_Å": 0.36, "the_last_copy_is_bonded": "Cl to 1 Mo", "the_last_copy's_wavenumbers_cm-1": "153 203 312", "structure_Å": "Cl 7.56 3.18 1.71; Cl 10.55 2.86 1.71; Cl 2.95 0.04 1.96; Cl 9.14 0.30 2.11; Cl 1.47 3.15 1.71; Cl 4.51 7.50 0.99; Cl 4.47 2.83 1.71; Cl 2.88 5.70 2.11; Cl 5.87 0.32 2.14; Cl 9.08 5.97 1.96; Cl -0.04 5.94 2.06; Cl 6.16 5.69 2.14; Cl 0.06 0.07 2.07"}}], "denser_layers": "The search stopped once further copies bound over 3.5 eV more weakly than a lone one on PET-MAD. Beyond 12 in the cell further copies bind over 3.5 eV more weakly than a lone one in rev-vdW-DF2, so those rows are forced packings. A real layer may saturate well before that.", "whether_the_methods_agree_on_further_copies": {"margin_eV": 0.05, "on_each_member's_sign": {"agree": 7, "disagree": 1, "too_close_to_tell": 1}, "on_each_pair's_order": {"agree": 34, "disagree": 0, "too_close_to_tell": 2}}, "run_times": ["a search for a fragment's layers with the learned potential PET-MAD (124 atoms): 2,407 s on 16 vCPUs (Intel Xeon).", "anneals by molecular dynamics, and relaxations with a learned potential, and not DFT, 9 runs (109 to 121 atoms): 97 to 180 s each on one shared H100.", "relaxations with a learned potential, and not DFT, 9 runs (109 to 121 atoms): 1 to 2 s each on one shared H100.", "rev-vdW-DF2 relaxation of a slab in our DFT code, 37 runs (108 to 121 atoms): 56 to 522 s each on 16 vCPUs (AMD EPYC, Intel Xeon).", "rev-vdW-DF2 single point on a slab in our DFT code, with a search for lower electronic states, 11 runs (108 to 121 atoms): 35 to 1,503 s each on 16 vCPUs (AMD EPYC, Intel Xeon).", "r²SCAN+rVV10 single point on a slab in our DFT code, with a search for lower electronic states, 10 runs (108 to 121 atoms): 190 to 642 s each on 16 vCPUs (AMD EPYC, Intel Xeon).", "optB88-vdW single point on a slab in our DFT code, with a search for lower electronic states, 10 runs (108 to 121 atoms): 61 to 247 s each on 16 vCPUs (AMD EPYC, Intel Xeon).", "RPBE single point on a slab in our DFT code, with a search for lower electronic states, 10 runs (108 to 121 atoms): 63 to 180 s each on 16 vCPUs (AMD EPYC, Intel Xeon).", "rev-vdW-DF2 force constants of an adsorbate by finite differences in our DFT code, 9 runs (109 to 121 atoms): 113 to 589 s each on 16 vCPUs (AMD EPYC, Intel Xeon)."]}